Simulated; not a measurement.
{"formula": "Ca2CoTiO6", "space_group": "P2_1/c", "property": "magnetic ordering temperature, exchange couplings and magnons", "method": {"name": "r²SCAN+U (U = 2.3 eV on Co and 1.4 eV on Ti) fit to collinear orders' energies, with a classical Monte Carlo", "program": "The DFT code and UppASD 6.0.2", "known_error": "On oxides and fluorides with a U it was mostly too low, and came within a quarter of the measured ordering temperature for 7 of 9 in our first test but only 1 of 11 in a second, where it gave 0.1 to 2 times the measured one, and it was far too high for a ferromagnetic iodide."}, "notes": ["The couplings are from the energies of collinear orders, with the relaxed crystal held. 21 runs were made, in cells of up to 40 atoms. The k-meshes have 24 to 48 points.", "The magnons are from linear spin-wave theory without anisotropy.", "The Curie–Weiss temperature is much rougher than an ordering temperature, and can have the wrong sign where couplings compete.", "A coupling's neighbours are the number of such pairs that an atom of its first site has, on average.", "With the same couplings, quantum spins S would have mean-field and Curie–Weiss temperatures (S + 1)/S times as large as these classical ones.", "With a U the couplings and magnons may still be too strong. Classical spins order too low, which can hide that in the temperature.", "The remaining notes are on the crystal's structure and ground state.", "In our tests on oxides, the gap in r²SCAN with a U missed measured ones by 0.5 eV on average, and was about as often too wide as too narrow.", "r²SCAN+U can choose the wrong magnetic order, or give one to a crystal that really has none."], "values": {"neel_temperature_K": 4.1, "mean_field_temperature_K": 5.2, "curie_weiss_temperature_K": -5.9, "model_keeps_the_order": true, "magnon_bandwidth_meV": 3.3, "fastest_magnon_speed_km_per_s": 2.2, "slowest_magnon_speed_km_per_s": 1.2, "mean_spins_with_what_they_induce_μB": {"Co": 1.0}, "chief_couplings": [{"pair": "Co–Co", "distance_Å": 5.3, "neighbours": 4, "spins": "opposed", "J_meV": -0.15}, {"pair": "Co–Co", "distance_Å": 5.3, "neighbours": 2, "spins": "opposed", "J_meV": -0.03}, {"pair": "Co–Co", "distance_Å": 5.3, "neighbours": 4, "spins": "parallel", "J_meV": 0.01}, {"pair": "Co–Co", "distance_Å": 5.32, "neighbours": 2, "spins": "parallel", "J_meV": -0.1}, {"pair": "Co–Co", "distance_Å": 7.49, "neighbours": 2, "spins": "opposed", "J_meV": -0.16}, {"pair": "Co–Co", "distance_Å": 7.51, "neighbours": 2, "spins": "opposed", "J_meV": -0.19}, {"pair": "Co–Co", "distance_Å": 9.16, "neighbours": 2, "spins": "parallel", "J_meV": 0.03}, {"pair": "Co–Co", "distance_Å": 9.19, "neighbours": 2, "spins": "opposed", "J_meV": -0.03}]}, "structure": {"cell": {"a": 5.293, "b": 5.324, "c": 9.16, "beta": 125.18}, "sites": [["Ca", "4e", 0.2424, 0.036, 0.7494], ["Co", "2a", 0, 0, 0], ["Ti", "2d", 0.5, 0, 0.5], ["O", "4e", 0.1721, 0.2181, 0.4645], ["O", "4e", 0.2468, 0.7096, 0.4644], ["O", "4e", 0.3132, 0.0124, 0.2449]], "relaxed_in": "r²SCAN+U (U = 2.3 eV on Co and 1.4 eV on Ti)", "starting_structure": "a calculated one from the Alexandria database"}, "ground_state": {"method": "r²SCAN+U", "program": "dft", "energy_above_hull_meV_per_atom": 53, "magnetic_order": "antiferromagnetic"}, "notes_on_the_results": {"notes": ["They are fitted to E = −Σ J e·e over pairs of unit vectors, so a positive J favours parallel spins. There are 8 couplings, out to 9.2 Å, which take in those of longer bonds. The fit has no separate term for 5 bonds within that reach, the shortest at 7.51 Å, so their couplings are either missing or taken in by others. The fit misses the energies by 0.01 meV per spin, where those energies span 1.4 meV per spin. With only 7 of the couplings it misses by 0.03, so the others may be standing in for something else, and the results are rough.", "All of one atom's couplings add up to: Co +1.34 meV. In such a sum each counts as positive where it favours this order. In the model, parallel spins lie 1.4 meV per spin above this order, with the structure held.", "In the model this order is stable against every small turn, so no spiral, canting or other order lies lower."]}, "run_times": {"this_property": ["r²SCAN+U single point, 20 runs (spin-polarised): from 12 s (20 atoms, 48 k-points) to 40 s (40 atoms, 30 k-points) on 16 vCPUs (AMD EPYC), summing to 8.0 min.", "r²SCAN+U single point (20 atoms, 48 k-points, spin-polarised): 30 s on 4 vCPUs (AMD EPYC).", "UppASD, classical Heisenberg Monte Carlo temperature scan with the model's ground state and spin waves (4 spins and 40 couplings per cell, supercells of some thousands of spins): 20 s on 16 vCPUs (AMD EPYC).", "Together these used 2.3 vCPU-hours."]}}